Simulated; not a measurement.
{"formula": "Ba2LaRhO6", "space_group": "C2/m", "property": "magnetic ground state among collinear orders", "method": {"name": "r²SCAN", "program": "dft", "known_error": "On oxides and halides that come out as metals without a U in our tests, it told rightly whether a magnet has a net moment or is an antiferromagnet in 25 of 44, and gave moments to 32 of 38 that have no magnetic order. Its competing phases and elements may have used any of our builds. Put on one zero, their energies agreed within 0.13 meV per atom in nine of ten, but about one magnetic run in fifty ended in another state."}, "notes": ["The moments are spins alone, and a site's is that within a sphere whose radius is about 0.4 of its atom's shortest bond. That holds only a third to three quarters of a 4d or 5d ion's spin.", "A label such as O1 counts that element's sites, in the structure's order.", "Without a U, r²SCAN can turn an insulating oxide or halide with moments into a metal.", "r²SCAN can give a metal moments that are too large, or that the real one lacks, and can choose the wrong order."], "caution": "Some of these results are doubtful; see the notes after them.", "structure": {"cell": {"a": 10.439, "b": 6.014, "c": 6.089, "beta": 125.3}, "sites": [["Ba", "4i", 0.2477, 0, 0.7453], ["La", "2a", 0, 0, 0], ["Rh", "2d", 0, 0.5, 0.5], ["O", "4i", 0.2734, 0, 0.2268], ["O", "8j", 0.0244, 0.2703, 0.2983]], "relaxed_in": "r²SCAN", "starting_structure": "a calculated one from the Open Quantum Materials Database"}, "values": {"magnetic_order": "ferromagnetic", "kind_of_order_is_decided_in_this_method": true, "net_moment_μB_per_formula_unit": 2.0, "magnetisation_T": 0.15, "site_moments_μB": {"Rh": 0.96, "O1": 0.13, "O2": 0.11}, "spin_polarisation_at_fermi_level_percent": -100, "whole_band_gap_of_the_insulating_spin_eV": 2.97, "list_of_orders_from_another_structure_or_filling": [{"order": "parallel spins", "energy_meV_per_magnetic_atom": 0}, {"order": "spins opposed in 1/4 of the Rh–Rh pairs at 6.04 Å", "energy_meV_per_magnetic_atom": 18.3}, {"order": "spins opposed in 1/3 of the Rh–Rh pairs at 6.04 Å", "energy_meV_per_magnetic_atom": 31}, {"order": "spins opposed in 2/3 of the Rh–Rh pairs at 6.04 Å", "energy_meV_per_magnetic_atom": 64}]}, "ground_state": {"method": "r²SCAN", "program": "dft", "energy_above_hull_meV_per_atom": 0}, "notes_on_the_results": {"notes": ["By their coarse meshes of k-points, the list's energies can be several meV off.", "The runs in the list of orders had another structure, spin state or filling of the orbitals than the ground state, so their energies don't measure the coupling of its spins.", "The polarisation is averaged over about 0.1 eV, and is negative since it favours the minority spin.", "The crystal's relaxation began in space group P4/mnc with 20 atoms in the primitive cell, and didn't keep that symmetry.", "This is the lowest state found from 14 collinear starts. The list's distances and energies, per Rh, are from rougher runs with fewer k-points, on one structure from earlier in the search, far from the final one. With the two compared states relaxed and with the full k-points, the best other state lies 14.2 meV per Rh higher. The best other state turns over less often than the simplest orders do, as with two layers up and two down, or unevenly, as with one spin in four. Against parallel spins, the lowest of the simplest lies at +82 meV per Rh with the full k-points. The list leaves out further states, from +96 up.", "Parallel spins gain 31 meV per Rh on leaving the crystal's symmetry, under which the electrons share a degenerate level's orbitals equally. That comes from filling some of those orbitals rather than others, together with the distortion, and mostly from the filling if the atoms hardly move.", "It is a half-metal, with its gap in the majority spin.", "The ground state leaves out spin–orbit coupling, which is strong on Rh, and can change or remove the moments, and with them the order and any gap."]}}